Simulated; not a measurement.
{"formula": "CuSF", "space_group": "P-1", "property": "relaxed structure and formation energy", "method": {"name": "r²SCAN", "program": "dft", "known_error": "On oxides and halides in our tests, it missed measured formation enthalpies by 0.07 eV per atom and volumes by 1% on average. Its competing phases and elements may have used any of our builds. Put on one zero, their energies agreed within 0.13 meV per atom in nine of ten, but about one magnetic run in fifty ended in another state."}, "notes": ["A learned potential took the relaxation's first steps, and DFT finished it. No distortion of lower symmetry was looked for, except any that an order of spins or orbitals brings, so the crystal may be unstable against one.", "The hull is built from a list of measured and predicted phases of these elements, in the same method. Most of those were relaxed by a learned potential and then loosely by DFT, which in a few left the potential's cell as it was.", "In our tests the cohesive energies of 22 transition metals missed by 0.4 eV per atom on average, and a compound carries its elements' errors in proportion.", "The states at the Fermi level are averaged over about 0.1 eV.", "A label such as Cu1 counts that element's sites, in the structure's order.", "The formation energy is relative to fcc Cu, orthorhombic S₈ and F₂ molecules.", "Without a U, r²SCAN can turn an insulating oxide or halide with moments into a metal."], "caution": "Some of these results are doubtful; see the notes after them.", "structure": {"cell": {"a": 3.41, "b": 4.506, "c": 5.561, "alpha": 97.31, "beta": 94.57, "gamma": 90.08}, "sites": [["Cu", "1a", 0, 0, 0], ["Cu", "1h", 0.5, 0.5, 0.5], ["S", "2i", 0.0115, 0.1886, 0.6207], ["F", "2i", 0.4058, 0.2657, 0.1381]], "relaxed_in": "r²SCAN", "before_relaxation": {"source": "a calculated one from the Open Quantum Materials Database", "space_group": "P2/m", "cell": {"a": 4.538, "b": 3.356, "c": 5.436, "beta": 98.67}, "sites": [["Cu", "1a", 0, 0, 0], ["Cu", "1h", 0.5, 0.5, 0.5], ["S", "2m", 0.1855, 0, 0.6267], ["F", "2n", 0.2654, 0.5, 0.1442]]}}, "values": {"formation_energy_eV_per_atom": -0.964, "energy_above_hull_meV_per_atom": 50, "cohesive_energy_eV_per_atom": 3.54, "band_gap_eV": 0.0, "states_at_fermi_level_per_eV_per_atom": 0.25, "unenhanced_sommerfeld_coefficient_mJ_per_K2_per_mol_of_atoms": 0.6, "density_g_per_cm3": 4.51, "volume_Å3_per_atom": 14.08, "magnetic_order": "antiferromagnetic", "kind_of_order_is_decided_in_this_method": true, "net_moment_μB_per_formula_unit": 0.0, "dimensions_of_bonding": 3, "is_polar": false, "nearest_neighbours_Å": {"Cu–F": 1.88, "S–S": 2.02}, "neighbours": {"Cu1": "4 F (2 at 1.88 and 2 at 2.48 Å, the nearest two 180° apart) and 2 S at 2.38 Å", "Cu2": "2 F at 2.15 Å and 4 S (2 at 2.35 and 2 at 2.37 Å) [CuF₂S₄ octahedron, angles 85 to 95°]", "S": "1 S at 2.02 Å and 3 Cu (1 at 2.35, 1 at 2.37 and 1 at 2.38 Å)", "F": "3 Cu (1 at 1.88, 1 at 2.15 and 1 at 2.48 Å, the nearest two 130° apart)"}, "shortest_distances_of_other_pairs_Å": {"Cu–Cu": 3.41}, "lowest_mixture_of_other_formulas": [{"formula": "CuF2", "space_group": "P2_1/c", "share_of_atoms": 0.5, "formation_energy_eV_per_atom": -1.833, "structure_is_from": "the Materials Project"}, {"formula": "CuS", "space_group": "R-3m", "share_of_atoms": 0.333, "formation_energy_eV_per_atom": -0.293, "structure_is_from": "our own calculations"}, {"formula": "S", "share_of_atoms": 0.167}], "energy_above_that_mixture_meV_per_atom": 50}, "notes_on_the_results": {"notes": ["The crystal's relaxation began in space group P2/m with 6 atoms in the primitive cell, and didn't keep that symmetry.", "The CuS in the mixture lies 8 meV per atom below a measured form, which is in space group P6_3/mmc (COD 9009723).", "Another structure of this formula, one from OQMD in space group P2/m, lies 29 meV per atom above the crystal.", "DFT often gives a metal weak moments that the real one lacks, so this one's may not be real.", "Its electrons could fill whole bands, but these overlap the next by at least 1.38 eV."]}, "run_times": {"relaxation_and_ground_state": ["The learned potential PET-MAD, first guess at the structure, which DFT may not use (6 atoms): 13 s on 4 vCPUs (AMD EPYC).", "r²SCAN single point, 31 runs: from 11 s (6 atoms, 120 k-points, spin-polarised) to 4.7 min (12 atoms, 576 k-points, spin-polarised) on 4 vCPUs, summing to 38 min.", "r²SCAN single point, 23 runs (spin-polarised): from 11 s (12 atoms, 252 k-points, light settings) to 73 s (12 atoms, 1,300 k-points) on 16 vCPUs, summing to 9.0 min.", "r²SCAN relaxation, 10 runs (spin-polarised): from 23 s (12 atoms, 210 k-points, 8 steps) to 93 s (12 atoms, 576 k-points, 11 steps) on 16 vCPUs, summing to 8.4 min.", "r²SCAN relaxation (6 atoms, 440 k-points, spin-polarised, 6 steps): 2.8 min on 4 vCPUs (Intel Xeon).", "r²SCAN single point with band energies (12 atoms, 576 k-points, bands at 674 k-points, spin-polarised): 4.6 min on 16 vCPUs (Intel Xeon).", "Together these used 8.6 vCPU-hours."]}}